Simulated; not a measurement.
{"formula": "YInTeO6", "space_group": "P312", "property": "effective masses", "method": {"name": "r²SCAN without spin–orbit coupling or phonons, as the bare bands' conductivity masses, averaged over each edge's carriers at 300 K", "program": "The DFT code and BoltzTraP2 26.3.1", "known_error": "We have no test on bands as narrow as its holes', whose masses depend strongly on the functional, and whose real carriers often hop as small polarons, while in our tests the electrons' masses of 12 semiconductors were 8% off HSE06's."}, "notes": ["A carrier's mass is the harmonic mean over directions.", "The distance to the next band is the least at one k-point, among the states within 0.1 eV of the edge.", "Coordinates of k are in the reciprocal axes of the conventional cell.", "The remaining notes are on the crystal's structure and ground state.", "The gap in r²SCAN is typically 20 to 30% too narrow, by our tests."], "values": {"electron_mass_mₑ": 0.44, "electron_masses_by_direction_mₑ": {"in the ab plane": 0.42, "along c": 0.47}, "electron_density_of_states_mass_mₑ": 0.43, "effective_density_of_conduction_states_at_300_K_per_cm3": 7e+18, "conduction_bottom_at": "Γ", "distance_to_the_next_conduction_band_eV": 3.0, "hole_mass_mₑ": 6.9, "hole_masses_by_direction_mₑ": {"in the ab plane": 8.7, "along c": 4.9}, "hole_density_of_states_mass_mₑ": 11, "effective_density_of_valence_states_at_300_K_per_cm3": 8.7e+20, "valence_top_at": "near k = (0.66, −0.32, 0.14)", "distance_to_the_next_valence_band_eV": 0.0}, "structure": {"cell": {"a": 5.337, "c": 4.815}, "sites": [["Y", "1a", 0, 0, 0], ["In", "1d", "1/3", "2/3", 0.5], ["Te", "1f", "2/3", "1/3", 0.5], ["O", "6l", 0.3691, 0.0316, 0.7257]], "relaxed_in": "r²SCAN", "starting_structure": "a calculated one from the Alexandria database"}, "ground_state": {"method": "r²SCAN", "program": "dft", "energy_above_hull_meV_per_atom": 41, "magnetic_order": "none"}, "run_times": {"this_property": ["r²SCAN single point with band energies, 3 runs (9 atoms, 96 k-points): from 7 s (bands at 1 k-point) to 11 s (bands at 56 k-points) on 4 vCPUs (AMD EPYC), summing to 29 s.", "r²SCAN single point with band energies, 3 runs (9 atoms, 96 k-points): from 9 s to 15 s (both of those: bands at 320 k-points) on 16 vCPUs (AMD EPYC), summing to 35 s.", "BoltzTraP2, band interpolation and Boltzmann transport (9 atoms, 5 bands, 378 irreducible k-points): 8 s on 4 vCPUs (AMD EPYC).", "Together these used 12 vCPU-minutes."]}}